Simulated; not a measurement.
{"formula": "U3CrSb5", "space_group": "P6_3/mcm", "property": "Mössbauer parameters", "of": {"nucleus": "121Sb"}, "method": {"name": "r²SCAN", "program": "dft", "known_error": "In our tests its isomer shifts missed 16 measured ones by 0.5 mm/s on average, and its quadrupole couplings missed 83 measured ones of various elements, three of them Sb's, by 10% in the median."}, "notes": ["The parameters are for atoms at rest. Velocities are for the γ ray of 37.13 keV. The coupling is eQVzz, for the ground level's tabulated quadrupole moment Q of −543 mb (Stone, IAEA, INDC(NDS)-0833, 2021). A site's number counts its element's sites in the structure's order.", "The hyperfine field rests on the calculated magnetic order, leaves out its orbital and dipolar parts, and isn't given as a value. At Sb in Pd₂MnSb it was 15% too large (Phys. Rev. C 13, OSTI 7362589).", "The isomer shift is against InSb, from the density at the nucleus by a straight line that is fitted to the measured shifts of 16 sites. In our tests that line put InSb itself at +0.47 mm/s, and not at zero. How well it ranks similar crystals hasn't been tested.", "Spin–orbit coupling is left out, which can move the gradients at and beside U and Sb. In our tests it moved some heavy elements' by next to nothing, and Bi's in Bi₂Se₃ by over half.", "The gradients are those of the magnetic state, whose order, uneven filling of the orbitals or slight distortion can give a site a gradient or an asymmetry that the structure's symmetry forbids.", "The remaining notes are on the crystal's structure and ground state.", "A partly filled 5f shell has several states in r²SCAN, and a calculation can end in one that is up to 0.1 eV per atom above the lowest, with another gap and another ranking of the magnetic orders. In our tests, r²SCAN's volumes for metals with moments on uranium ran from 4% too small to 7% too large.", "DFT can miss strong correlation in the 5f bands of uranium, so the real states at the Fermi level may be quite different.", "r²SCAN can give a metal moments that are too large, or that the real one lacks, and can choose the wrong order."], "caution": "The crystal's structure or ground state is in some doubt; see the notes after the results.", "values": {"sites": {"Sb1": {"isomer_shift_mm_per_s": 0.19, "quadrupole_coupling_mm_per_s": -12.38, "Vzz_1e21_V_per_m2": 28.2, "asymmetry": 0, "Vzz_axis": "along c (towards a neighbouring Sb)", "contact_hyperfine_field_T": null}, "Sb2": {"isomer_shift_mm_per_s": 0.81, "quadrupole_coupling_mm_per_s": 4.12, "Vzz_1e21_V_per_m2": -9.41, "asymmetry": 0.35, "Vzz_axis": "at right angles to c (towards a neighbouring U)", "contact_hyperfine_field_T": null}}, "mean_isomer_shift_mm_per_s": 0.56}, "structure": {"cell": {"a": 9.258, "c": 6.199}, "sites": [["U", "6g", 0.3867, 0, 0.25], ["Cr", "2b", 0, 0, 0], ["Sb", "4d", "1/3", "2/3", 0], ["Sb", "6g", 0.7431, 0, 0.25]], "relaxed_in": "r²SCAN", "starting_structure": "a calculated one from the Materials Project"}, "ground_state": {"method": "r²SCAN", "program": "dft", "energy_above_hull_meV_per_atom": 0, "magnetic_order": "ferromagnetic"}, "notes_on_the_results": {"notes": ["At Sb1 the calculation gives a contact hyperfine field of −30.8 T, counted as positive along the crystal's net spin moment.", "At Sb2 the calculation gives a contact hyperfine field of −24.3 T, counted as positive along the crystal's net spin moment.", "By Löwdin's projections, Sb1's valence shell holds 1.51 s and 3.38 p electrons, of which the p orbital along the axis of Vzz holds 0.97 electrons, and the two across it 1.20 each on average; Sb2's valence shell holds 1.50 s and 3.56 p electrons, of which the p orbital along the axis of Vzz holds 1.20 electrons, and the two across it 1.18 each on average. These counts move charge from anions to cations, so they compare only between sites with like neighbours, and to about 0.03 electron. In our tests such counts followed large changes of a gradient, but not always those of about 10%. In a few test crystals an s electron was worth about −19 mm/s of shift, and a p electron +1.", "The remaining notes are on the crystal's structure and ground state.", "The ground state's moments on uranium are the spins alone, without the orbital moments that spin–orbit coupling brings. The real moments on uranium, and their order, may be quite different, and in many such metals they vanish."]}, "run_times": {"this_property": ["r²SCAN single point with electric field gradients, 2 runs (18 atoms, spin-polarised): 1.9 min (216 k-points) and 2.9 min (539 k-points) on 16 vCPUs (AMD EPYC).", "r²SCAN single point (18 atoms, 216 k-points, spin-polarised): 2.1 min on 16 vCPUs (AMD EPYC).", "Together these used 1.8 vCPU-hours."]}}